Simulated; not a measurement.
{"formula": "CrNbO4", "space_group": "C2/m", "property": "band gap", "method": {"name": "HSE06, without phonons or spin–orbit coupling", "program": "dft", "known_error": "In our tests on 44 magnetic insulators of 3d metals, HSE06 missed the measured gap, mostly an edge of absorption, by 0.7 eV on average, and was usually too wide."}, "notes": ["Whether the gap is direct is judged in the zone of the magnetic cell, which is twice as large as the crystal's primitive cell and folds its bands.", "Excitations within a partly filled d shell can absorb light far below this gap.", "The remaining notes are on the crystal's structure and ground state.", "r²SCAN+U can choose the wrong magnetic order, or give one to a crystal that really has none."], "caution": "The crystal's structure or ground state is in some doubt; see the notes after the results.", "structure": {"cell": {"a": 9.571, "b": 8.759, "c": 7.747, "beta": 113.84}, "sites": [["Cr", "4g", 0, 0.1824, 0], ["Cr", "4i", 0.1821, 0, 0.3417], ["Nb", "4h", 0, 0.2226, 0.5], ["Nb", "4i", 0.2233, 0, 0.8585], ["O", "4i", 0.1473, 0, 0.0693], ["O", "4i", 0.1536, 0, 0.58], ["O", "8j", 0.0025, 0.15, 0.2547], ["O", "8j", 0.1536, 0.3371, 0.0747], ["O", "8j", 0.1627, 0.3462, 0.5843]], "relaxed_in": "r²SCAN+U (U = 1 eV on Cr)", "starting_structure": "a calculated one from the Alexandria database"}, "values": {"band_gap_eV": 4.28, "gap_type": "indirect", "least_direct_gap_eV": 4.33, "sizes_of_the_largest_moments_within_atomic_spheres_μB": {"Cr": 2.37}}, "measured": ["Measured on CrNbO4 (alloy, P42/mnm): band gap 2.39 eV (UV-vis diffuse reflectance)."], "ground_state": {"method": "r²SCAN+U", "program": "dft", "energy_above_hull_meV_per_atom": 39, "band_gap_eV": 2.97, "magnetic_order": "antiferromagnetic"}, "notes_on_the_results": {"notes": ["The remaining notes are on the crystal's structure and ground state.", "The crystal lies 39 meV per atom above another structure of this formula, one from Alexandria in space group C2/m too but with its atoms arranged differently."]}, "run_times": {"this_property": ["HSE06 single point with band energies (48 atoms, 18 k-points, bands at 10 k-points, spin-polarised): 2.8 min on 32 vCPUs (Intel Xeon)."]}}